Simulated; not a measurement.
{"formula": "CdAs2", "space_group": "I4_122", "property": "point defect", "of": {"defect": "Te on As's site"}, "method": {"name": "HSE06 supercell at one k-point, with the atoms held where r²SCAN+rVV10 left them after a search in PBEsol, and corrected for its size", "program": "VASP 6.6.1, with our DFT code for the band gap and the permittivities, and pydefect 0.10.1 for the correction", "known_error": "Twenty donors' levels were 0.13 eV from measured ones on average, but the eight deeper than 0.1 eV were 0.3 off and the worst 1.2."}, "notes": ["Charges from +1 to −1 were calculated, in a supercell of 48 atoms whose images lie 11.3 Å apart. There, at one mean-value k-point, away from Γ, VASP relaxed nine defect structures with PBEsol, and then, with r²SCAN+rVV10, the best at each charge that the defect held. A relaxation stops, often at its first step in the second functional, once it is predicted to gain under 4 meV more in the first or 8 meV in the second, and that gain is counted. One that runs out of steps may have up to 50 meV left. The size correction (after Kumagai and Oba) uses a static permittivity of 17.2 to 18.6 by axis.", "A DX centre isn't ruled out, since the search has missed that deep state of charge −1 in other such donors. Only the nearest neighbours are listed, so longer bonds may be left out.", "A shallow level's depth isn't the hybrid's own, since the model takes its mass and permittivity from the study in r²SCAN."], "caution": "The crystal's structure or ground state is in some doubt; see the notes after the results.", "values": {"host_band_gap_eV": 0.93, "stable_charges": [1, 0], "further_charges_may_be_stable": true, "transition_levels": [{"charges": "+1/0", "above_valence_band_eV": 0.93, "below_conduction_band_eV": 0.0, "kind": "shallow donor"}]}, "structure": {"cell": {"a": 7.981, "c": 4.691}, "sites": [["Cd", "4a", 0, 0, 0], ["As", "8f", 0.4396, 0.25, 0.125]], "relaxed_in": "r²SCAN+rVV10", "starting_structure": "a calculated one from the Materials Project"}, "ground_state": {"method": "r²SCAN+rVV10", "program": "our DFT code", "energy_above_hull_meV_per_atom": 0, "magnetic_order": "none"}, "notes_on_the_results": {"notes": ["VASP then ran HSE06 on two of the defect's structures and on the perfect cell, with the atoms held. Those are the states that were stable in r²SCAN or might become so, and the hybrid hasn't tested any other charge. The valence-band top is the perfect cell's highest level, moved by r²SCAN's step from its k-point to the true top, and the gap of 0.9 eV is HSE06's by our DFT code.", "As the Fermi level rises through the gap, the defect's charge goes from +1 to 0. (+1/0) is shallow: no deeper state of its electron was found, and a hydrogen-like model with a calculated band mass of 0.23 free-electron masses binds it by under 0.01 eV. No negative state was found to be stable in the gap.", "Counting from the valence-band top, the study from r²SCAN+rVV10's energies, in the same gap, has (+1/0) shallow, under 0.01 eV from the conduction-band bottom by a hydrogen-like model.", "At a charge of +1, it has 2 As at 2.62 Å and 2 Cd at 2.98 Å, where As had 2 As at 2.44 Å and 2 Cd at 2.70 Å.", "The remaining notes are on the crystal's structure and ground state.", "At its size, the gap in r²SCAN+rVV10 is typically 20 to 40% too narrow, by our tests, and can be under half the real one."]}, "run_times": {"this_property": ["Our DFT code, r²SCAN single point, 2 runs (6 atoms): 3 s (81 k-points) and 14 s (256 k-points) on 4 vCPUs (AMD EPYC).", "Our DFT code, r²SCAN single point with band energies, 3 runs (6 atoms): from 12 s (160 k-points, bands at 6 k-points) to 20 s (160 k-points, bands at 84 k-points) on 4 vCPUs (AMD EPYC), summing to 46 s.", "Our DFT code, HSE06 single point with band energies (6 atoms, 6×6×6 k-mesh, bands at 3 k-points): 85 s on 16 vCPUs (AMD EPYC).", "Our DFT code, r²SCAN DFPT Γ-point phonons, permittivity and Born charges with their ground state (6 atoms, 160 k-points, 1,215-point k-mesh for the density and further k-points of its own for the field's response): 59 s on 16 vCPUs (AMD EPYC).", "pydefect, finite-size charge corrections, 9 runs: 2 s each on 4 vCPUs (Intel Xeon), summing to 18 s.", "Its runs, timed or not, include those on the perfect crystal, and the semilocal search for the defect's structures."]}}